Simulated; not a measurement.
{"material": "amorphous Zr₀.₈Al₀.₂O₁.₃₈N₀.₃₅ on GaN", "family": "amorphous insulators on GaN and silicon carbide", "design": {"channel": "GaN", "host": "Zr", "guest": "Al", "share": 0.2, "nitrogen": 0.2}, "what": "band alignment of amorphous Zr₀.₈Al₀.₂O₁.₃₈N₀.₃₅ on GaN(0001)", "method": "The line-up is the mean of 10 stacks in r²SCAN, and the insulator's edges are the median of 6 vibrating cells in dielectric-dependent PBE0. All were quenched with the learned potential PET-MAD. The channel's edges are HSE06's, with spin–orbit coupling. The code is our DFT code, but for the channel's lattice and spin–orbit shift and the permittivity, which are VASP's. The interfaces are abrupt, with no interlayer. A stack has a gap if r²SCAN gives it over 0.3 eV at its one k-point. The others are averaged in, and the barriers are unsound if they are the majority. The optical permittivity is from r²SCAN in VASP.", "check_against_measurements": {"summary": "Barriers for holes were compared with 18 photoemission values from three groups, mostly of simple oxides on GaN. A change of insulator within one group's values was 0.63 eV off, against 1.03 eV for predicting no change, but among the metal oxides alone it was hardly better than predicting no change. Barriers for electrons failed the same check (1.6 eV off, no better than no change), and oxynitrides, the interface's own dipole and the other properties are unchecked.", "properties": {"barrier for holes": {"bar": "missed, with an error in a change of 0.63 eV, where 0.5 was allowed and predicting no change gives 1.03", "least_change_taken_as_resolved": "0.65 eV"}}, "failed": {"barrier for electrons": "an error in a change of 1.63 eV, against a bar of 0.50 and 1.60 for predicting no change"}}, "known_limit": "Against 12 measured cases on GaN and SiC, ten of this method's conduction edges were within about 0.8 eV, as often high as low. MgO's was about 3 eV too low, and that of an oxide of Al and Ti 1.5 eV too high. So a change in the barrier for electrons between insulators was no better than predicting none.", "caveats": ["By our own rule, a cell is partly crystallised if its cations' strongest Bragg peak is over half a perfect crystal's. Glassy ones have 0.15 to 0.4 of it, and some lie between.", "The hybrid's gaps of these glasses can miss those of real films by about 2 eV either way. Silica's is 9.9 eV against a measured 8.9 (Afanas'ev and Stesmans, 2000), and MgO's barriers on GaN are 2.3 eV for holes and 0.1 for electrons, against a measured 1.2 and 2.8 (Supardan and colleagues, 2019)."], "against_photoemission": "This very pair wasn't compared. In the check's ZrO₂ on GaN, the insulator's conduction edge over the channel's valence edge is 0.32 eV below one group's measured value, and the barrier for holes is 0.75 eV above one group's measured value. Nitrogen moves the valence edge, and this design may miss by another amount.", "percent_of_stacks_with_a_gap": 100.0, "channel_gap_ev": 3.154, "values": {"electron_barrier_ev": 0.962, "hole_barrier_ev": 0.302, "insulator_gap_ev": 4.418, "density_g_cm3": 4.844, "optical_permittivity": 4.697}, "standard_errors_of_sampling": {"electron_barrier_ev": 0.078, "hole_barrier_ev": 0.08, "insulator_gap_ev": 0.053, "density_g_cm3": 0.047, "optical_permittivity": 0.023}, "partly_crystallised_but_counted_with_the_rest": {"stacks": "0 of 10", "cells_of_the_glass": "0 of 6"}, "definitions": "The barrier for holes is the channel's valence edge less the insulator's, and that for electrons is the insulator's conduction edge less the channel's. By our own rule, the glass's valence edge passes over one filled level for every 20 anions, which in oxides usually puts it 0.2 to 0.7 eV under the highest, and with nitrogen can put it further. Its conduction edge passes over up to as many empty levels that are spread over fewer than ten atoms.", "run_times": ["r²SCAN and HSE06 on the channel's crystal in our DFT code (4 atoms): 11 s on 16 vCPUs (Intel Xeon).", "melt, quench and vibrations of the glass with PET-MAD, 6 runs (109 atoms): 1,829 to 2,073 s each on 4 vCPUs (AMD EPYC).", "r²SCAN relaxation of the glass in our DFT code, 6 runs (109 atoms): 206 to 485 s each on 16 vCPUs (AMD EPYC, Intel Xeon).", "levels of the glass in our DFT code, once with HSE06 and twice with dielectric-dependent PBE0, 6 runs (109 atoms): 236 to 750 s each on 16 vCPUs (AMD EPYC, Intel Xeon).", "melt and quench of the insulator on the channel with PET-MAD, 10 runs (288 atoms): 1,097 to 1,921 s each on 16 vCPUs (AMD EPYC, Intel Xeon).", "r²SCAN relaxation of the stack in our DFT code, 10 runs (378 atoms): 381 to 958 s each on 16 vCPUs (AMD EPYC, Intel Xeon)."]}